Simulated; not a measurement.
{"formula": "RbBe2F5", "space_group": "C2", "property": "refractive index and optical absorption", "method": {"name": "r²SCAN by independent particles, moved to HSE06's gap, without excitons, local fields, phonons or spin–orbit coupling", "program": "dft", "known_error": "In our tests on 54 crystals with direct gaps over 1.2 eV, it missed the refractive index measured below the gap by 3% on average, while Abbe numbers were about a quarter too high, and absorption near the edge was often only half the measured."}, "notes": ["The onsets rest on HSE06's gap, which is too narrow in such halides, and leave out excitons, which lower a real edge and so take back part of that error. In our tests on five, that gap lay from 1.5 eV under the measured edge of absorption to 0.3 above it.", "The remaining notes are on the crystal's structure and ground state.", "The gap of a halide in r²SCAN is typically 25 to 35% too narrow, by our tests."], "values": {"refractive_index_at_long_wavelengths": 1.35, "electronic_permittivity": 1.83, "refractive_index_at_589_nm": 1.36, "birefringence_at_long_wavelengths": 0.002, "birefringence_at_589_nm": 0.002, "abbe_number": 130, "onset_of_direct_absorption_at_1_per_μm_eV": 9.72, "onset_above_band_gap_eV": 0.12, "onset_of_direct_absorption_at_10_per_μm_eV": 10.88, "direct_absorption_at_589_nm_per_μm": 0, "efficiency_of_an_ideal_solar_cell_0.5_μm_thick_by_direct_absorption_percent": 0.0}, "measured": ["Measured on RbBe2F5 (phase not stated): refractive index 1.332 (mean index)."], "structure": {"cell": {"a": 8.184, "b": 4.474, "c": 6.157, "beta": 94.76}, "sites": [["Rb", "2a", 0, 0, 0], ["Be", "4c", 0.1657, 0.5839, 0.5885], ["F", "2b", 0, 0.7378, 0.5], ["F", "4c", 0.1622, 0.4804, 0.8179], ["F", "4c", 0.1967, 0.3265, 0.4248]], "relaxed_in": "r²SCAN", "starting_structure": "a calculated one from the Materials Project"}, "ground_state": {"method": "r²SCAN", "program": "dft", "energy_above_hull_meV_per_atom": 0, "magnetic_order": "none"}, "notes_on_the_results": {"notes": ["Every transition is moved up by 1.38 eV, which makes the least direct gap 9.61 eV, as in HSE06. That is also its band gap, to within 0.02 eV.", "The transition across r²SCAN's least direct gap, at Γ, is weak: its Kane energy 2|p|²/m is 0.76 eV, as a mean over polarisations. The first transition at that point whose mean Kane energy is 1 eV or more lies 0.09 eV higher.", "Some polarisation reaches 1 per μm at 9.64 eV, and at 10.14 eV all of them do, a spread of 0.49 eV. The first polarisation lies along b and the last at 7° from c, 90° apart.", "Up to 17 eV, the mean ε₂, smoothed, has peaks of 1.3 at 14.2 eV and 1.2 at 16.6 eV.", "The remaining notes are on the crystal's structure and ground state.", "The crystal's relaxation began in space group P1 with 8 atoms in the primitive cell, and ended within 0.03 Å of the higher symmetry of space group C2."]}, "run_times": {"this_property": ["HSE06 single point with band energies (8 atoms, 60 k-points, bands at 8 k-points): 19 s on 16 vCPUs (AMD EPYC).", "r²SCAN single point with independent-particle optics, 2 runs (8 atoms, 168 k-points): 15 s (1 k-point for the optics, 21 empty bands) and 2.5 min (30 empty bands) on 4 vCPUs (AMD EPYC).", "Together these used 16 vCPU-minutes."]}}